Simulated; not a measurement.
{"formula": "ZnNbF6", "space_group": "P312", "property": "phonon spectrum", "method": {"name": "harmonic phonons by finite displacements in r²SCAN", "program": "The DFT code for the forces and phonopy 4.13 for the interpolation, with our own scripts for the force constants and sums", "known_error": "In our tests of r²SCAN on magnetic insulators, mostly with a U, the highest optical frequency at Γ, without any longitudinal shift, was typically 1% from the measured one and at worst 35% (17 crystals), and the entropy, which lacks the spins' part, up to 22% too low (4)."}, "notes": ["The force constants are from frozen waves at 6 distinct wavevectors, on a superlattice that is at least 10 Å across.", "In its magnetic state the force constants repeat in a cell 2 times the primitive one, in which modes are counted.", "The LO–TO splitting is from Born charges and ε∞ found by perturbation theory with PBEsol+U, on the crystal as relaxed in PBEsol+U, with a U of 3.5 eV on Nb, so the longitudinal modes and the highest frequency are less sure than the rest.", "The modes are counted in a larger cell than the crystal's primitive one, and each wave holds several of the crystal's own. So Γ, the zone's boundary and a wave that doubles the cell are here the larger cell's, and no frequency counts as the crystal's value at one of those.", "The sums over the modes are given whether or not the crystal survives to each temperature, and leave out anharmonicity, thermal expansion and the spins' part.", "An instability between the calculated wavevectors could be missed, as could a weak one to a uniform strain.", "The Debye temperature is that of a Debye spectrum with the same mean frequency, and can lie far from the usual one, which rests on the sound waves.", "Wavevectors q are in the reciprocal axes of the conventional cell.", "The remaining notes are on the crystal's structure and ground state.", "r²SCAN can choose the wrong magnetic order, or give one to a crystal that really has none."], "caution": "Some of these results are doubtful; see the notes after them.", "values": {"has_imaginary_modes": false, "highest_frequency_cm-1": 660, "dispersion_in_the_larger_cell_cm-1": {"(ζ, 0, 0)": {"ζ = 0": [0, 0, 0, 79, 81, 89, 100, 107, 109, 113, 135, 135, 145, 152, 157, 163, 164, 183, 202, 202, 206, 207, 228, 242, 250, 250, 255, 268, 274, 276, 287, 293, 308, 308, 310, 314, 326, 456, 465, 486, 494, 496, 502, 516, 561, 603, 613, 628], "ζ = 1/4*": [34, 53, 65, 74, 84, 100, 104, 107, 109, 116, 131, 132, 143, 145, 157, 166, 171, 182, 193, 198, 212, 213, 224, 225, 246, 251, 262, 263, 268, 270, 288, 289, 301, 310, 322, 327, 334, 418, 468, 469, 497, 499, 509, 518, 574, 606, 610, 626], "ζ = 1/2": [53, 71, 81, 81, 97, 102, 105, 106, 119, 122, 126, 132, 139, 142, 158, 162, 173, 183, 188, 193, 212, 214, 219, 229, 246, 249, 257, 257, 268, 272, 281, 282, 304, 309, 326, 335, 353, 385, 457, 477, 497, 499, 501, 532, 578, 606, 607, 622]}, "(ζ, ζ, 0)": {"ζ = 0": [0, 0, 0, 79, 81, 89, 100, 107, 109, 113, 134, 135, 145, 152, 157, 161, 164, 191, 200, 202, 207, 207, 228, 242, 250, 250, 255, 260, 274, 275, 288, 293, 308, 308, 314, 315, 325, 456, 469, 486, 490, 496, 502, 519, 561, 603, 608, 628], "ζ = 1/3*": [60, 69, 85, 86, 89, 92, 100, 109, 117, 118, 124, 130, 135, 147, 151, 164, 176, 183, 192, 195, 209, 219, 226, 230, 244, 248, 256, 257, 259, 274, 282, 284, 298, 310, 327, 332, 337, 362, 460, 477, 489, 492, 513, 528, 602, 604, 610, 624], "ζ = 1/2": [53, 71, 81, 81, 97, 102, 105, 106, 119, 122, 126, 132, 139, 142, 158, 162, 173, 183, 188, 193, 212, 214, 219, 229, 246, 249, 257, 257, 268, 272, 281, 282, 304, 309, 326, 335, 353, 385, 457, 477, 497, 499, 501, 532, 578, 606, 607, 622]}, "(0, 0, ζ)": {"ζ = 0": [0, 0, 0, 79, 81, 89, 100, 107, 109, 113, 135, 138, 151, 152, 157, 164, 165, 167, 202, 206, 207, 228, 238, 242, 250, 250, 255, 258, 272, 274, 287, 296, 306, 308, 308, 314, 330, 456, 463, 475, 486, 496, 496, 502, 561, 603, 627, 655], "ζ = 1/4*": [49, 54, 65, 74, 81, 85, 96, 102, 105, 116, 134, 141, 147, 153, 158, 159, 171, 175, 184, 209, 214, 227, 228, 231, 242, 252, 261, 263, 270, 270, 280, 292, 300, 310, 311, 332, 333, 385, 458, 479, 485, 494, 496, 519, 580, 611, 623, 658], "ζ = 1/2": [43, 53, 69, 70, 79, 85, 111, 112, 123, 124, 127, 134, 142, 146, 150, 150, 163, 178, 188, 208, 219, 227, 229, 238, 243, 247, 257, 257, 265, 273, 283, 286, 295, 299, 318, 330, 341, 343, 458, 467, 488, 491, 493, 523, 594, 619, 622, 660]}}, "density_of_states": {"bin_width_cm-1": 40, "percent_of_modes": [1, 6, 13, 11, 9, 10, 13, 9, 6, 1, 0, 4, 7, 2, 2, 6, 0]}, "mean_frequency_cm-1": 268, "mean_frequency_by_element_cm-1": {"Zn": 180, "Nb": 247, "F": 287}, "debye_temperature_of_the_mean_frequency_K": 515, "widest_gap_cm-1": 22, "branch_groups": [{"branches": 44, "range_cm-1": [0, 535], "kinetic_energy_percent": {"F": 74, "Zn": 14, "Nb": 13}}, {"branches": 4, "range_cm-1": [557, 660], "kinetic_energy_percent": {"F": 89}}], "zero_point_energy_meV_per_atom": 49.9, "vibrational_free_energy_meV_per_atom": {"50 K": 50, "100 K": 47, "200 K": 34, "298 K": 12, "600 K": -96, "1000 K": -295}, "vibrational_entropy_J_per_K_mol_atoms": {"50 K": 2.2, "100 K": 7.5, "200 K": 17.7, "298 K": 25.6, "600 K": 41.5, "1000 K": 53.9}, "isochoric_heat_capacity_J_per_K_mol_atoms": {"50 K": 4.6, "100 K": 11.0, "200 K": 18.1, "298 K": 21.2, "600 K": 23.8, "1000 K": 24.5}, "isochoric_specific_heat_at_298_K_J_per_g_K": 0.621, "mean_on_site_force_constant_N_per_m": {"Zn": 164, "Nb": 514, "F": 121}, "rms_displacement_along_one_axis_at_298_K_Å": null, "rms_displacement_along_one_axis_at_0_K_Å": null, "rms_displacement_by_axis_at_298_K_Å": null}, "structure": {"cell": {"a": 4.984, "c": 4.822}, "sites": [["Zn", "1a", 0, 0, 0], ["Nb", "1d", "1/3", "2/3", 0.5], ["F", "6l", 0.027, 0.3389, 0.2513]], "relaxed_in": "r²SCAN", "starting_structure": "a calculated one from the Alexandria database"}, "ground_state": {"method": "r²SCAN", "program": "dft", "energy_above_hull_meV_per_atom": 29, "magnetic_order": "antiferromagnetic", "kind_of_order_is_decided_in_this_method": false}, "notes_on_the_results": {"notes": ["No mode is imaginary at the wavevectors that were calculated. Between them the interpolation dips to 13i cm⁻¹ in a few modes, which is probably its own error. Calculated directly at q = (1/16, 1/16, 1/16), where it gave 10i, the lowest mode is 13 cm⁻¹.", "At Γ the optical modes are at 79, 81, 89, 100, 107, 109, 113, 133, 135, 145, 152, 157, 161, 164, 165, 195, 202, 206, 207, 228, 242, 250, 250, 255, 256, 272, 274, 287, 293, 306, 308, 308, 314, 325, 456, 463, 471, 486, 496, 496, 502, 521, 561, 603 and 627 cm⁻¹. That is without the field of a longitudinal wave, with which the highest is 659 cm⁻¹.", "On the zone's boundary, where a wave doubles the cell, the lowest mode at each point is 43 cm⁻¹ at q = (0, 0, 1/2), 53 cm⁻¹ at q = (1/2, 0, 0), 56 cm⁻¹ at q = (1/4, 0, 1/4), 65 cm⁻¹ at q = (1/4, 1/4, 1/4) and 67 cm⁻¹ at q = (1/2, −1/4, 1/4). The softest has 35% of its kinetic energy on F, 34% on Zn and 31% on Nb, and moves the atoms mostly perpendicular to c.", "The displacements are unsettled and may be far off, and the sums at 50 to 200 K are less sure than the rest, since they rest on the longest waves, which the interpolation makes too soft.", "The forces are those of its calculated antiferromagnetic order at 0 K.", "The dispersion's lines are in the reciprocal axes of the conventional cell, and run from Γ up to the wave that doubles the cell in which modes are counted, so each point also has the modes that are folded onto it. A point with * is interpolated, which is least sure for the lowest branches, and can make a real mode imaginary. At ζ = 0 the longitudinal modes have their shift for that direction. The moments make some equivalent directions unlike. Each line is only one of those, and its indices don't say which. Here the interpolation may well make the lowest modes too soft.", "The remaining notes are on the crystal's structure and ground state.", "The magnetic order is undecided, since the lowest states are too close to rank with confidence.", "The gap depends on the order: in r²SCAN and on the same k-points, another state, with a net moment of 1.0 μB per formula unit, has a gap that is 0.17 eV narrower.", "In its magnetic order, a distortion strains the crystal by up to 3.0% and shifts atoms by up to 0.07 Å, which is averaged out in the structure that is given.", "Without a U, the gap in r²SCAN of a compound with moments on an open d shell can be several times too narrow."]}, "run_times": {"this_property": ["r²SCAN single point, 245 runs (spin-polarised): from 33 s (32 atoms, 128 k-points) to 22 min (128 atoms, 32 k-points) on 16 vCPUs, summing to 15 h.", "PBEsol+U single point, 3 runs (32 atoms, spin-polarised): from 13 s (36 k-points) to 63 s (100 k-points) on 16 vCPUs (Intel Xeon), summing to 1.7 min.", "PBEsol+U search for the lowest filling of the orbitals (32 atoms, 9 k-points, spin-polarised, light settings): 4.1 min on 4 vCPUs (Intel Xeon).", "PBEsol+U relaxation (32 atoms, 36 k-points, spin-polarised, 8 steps): 35 s on 16 vCPUs (Intel Xeon).", "PBEsol+U single point with band energies, 2 runs (32 atoms, 100 k-points, spin-polarised): 41 s (bands at 16 k-points) and 83 s (bands at 43 k-points) on 16 vCPUs (Intel Xeon).", "PBEsol+U DFPT permittivity and Born charges with their ground state (32 atoms, 45 k-points, further k-points of its own for the field's response, spin-polarised): 2.2 min on 16 vCPUs (Intel Xeon).", "phonopy, phonon spectrum and thermal properties from given force constants (16 atoms): 5 s on 4 vCPUs (AMD EPYC).", "phonopy, phonon density of states from given force constants (16 atoms): 3 s on 4 vCPUs (AMD EPYC).", "phonopy, phonon dispersion from given force constants (16 atoms): 2 s on 4 vCPUs (AMD EPYC).", "Together these used 235 vCPU-hours."]}}